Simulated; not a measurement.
{"formula": "La6MgRu2", "space_group": "C2/m", "property": "Mössbauer parameters", "of": {"nucleus": "99Ru"}, "method": {"name": "r²SCAN", "program": "dft", "known_error": "In our tests its isomer shifts missed 11 measured ones by 0.06 mm/s on average, of a range of 1.9."}, "notes": ["The parameters are for atoms at rest. Velocities are for the γ ray of 89.4 keV. The coupling is eQVzz, for the excited level's tabulated quadrupole moment Q of +231 mb (Stone, IAEA, INDC(NDS)-0833, 2021).", "The isomer shift is against Ru metal, from the density at the nucleus by a straight line that is fitted to the measured shifts of 11 sites. Four of those are complex ions, which we calculated in salts of our own choice. We haven't compared this nucleus's calculated couplings with measured ones."], "structure": {"cell": {"a": 10.729, "b": 5.375, "c": 9.436, "beta": 101.67}, "sites": [["La", "4i", 0.0384, 0, 0.3569], ["La", "4i", 0.2979, 0, 0.6608], ["La", "4i", 0.3415, 0, 0.1365], ["Mg", "2a", 0, 0, 0], ["Ru", "4i", 0.3828, 0, 0.3976]], "relaxed_in": "r²SCAN", "starting_structure": "a calculated one from the Alexandria database"}, "values": {"sites": {"Ru": {"isomer_shift_mm_per_s": -0.11, "quadrupole_coupling_mm_per_s": 1.57, "Vzz_1e21_V_per_m2": 20.2, "asymmetry": 0.05, "Vzz_axis": "along c (towards a neighbouring La)"}}}, "ground_state": {"method": "r²SCAN", "program": "dft", "energy_above_hull_meV_per_atom": 29, "magnetic_order": "none"}, "notes_on_the_results": {"notes": ["By Löwdin's projections, Ru's d orbitals hold 7.38 electrons, and dxy + dx²−y² − (dxz + dyz)/2 − dz² is +0.08, with z along the axis of Vzz. These counts move charge from anions to cations, so they compare only between sites with like neighbours, and to about 0.03 electron. A positive imbalance makes Vzz more positive, but uneven p orbitals, which aren't counted, often outweigh it."]}, "run_times": {"this_property": ["r²SCAN single point with electric field gradients, 2 runs (9 atoms): 22 s (720 k-points) and 39 s (1,512 k-points) on 16 vCPUs (AMD EPYC).", "r²SCAN single point (9 atoms, 384 k-points): 18 s on 16 vCPUs (AMD EPYC).", "Together these used 21 vCPU-minutes."]}}